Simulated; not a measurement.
{"formula": "BaCaVO(PO4)2", "space_group": "P2_1/c", "property": "Bader charges", "method": {"name": "r²SCAN+U (U = 1 eV on V), with Bader's analysis of the density", "program": "our DFT code", "known_error": "In our tests on over 100 crystals, our DFT code's and VASP's mean charges of an element differed by 0.01 e in the median, and by about 0.3 e at most, in perchlorates, where our DFT code's match a calculation with all the electrons."}, "notes": ["Sites are numbered by element in the order of the structure's list, and are given only where an element's atoms differ by 0.05 e or more.", "A Bader charge is not an oxidation state: in a salt it's usually smaller, and in an alloy it also counts how the atoms share the space.", "Our own script averages the atoms' charges, and gives any maximum of the density on a bond between two like atoms of a non-metal or metalloid to those atoms.", "The remaining notes are on the crystal's structure and ground state.", "r²SCAN+U can choose the wrong magnetic order, or give one to a crystal that really has none.", "A U can give moments to a compound with one d electron that really has none, as it does the metal SrVO₃, and VO₂, whose ions really pair."], "caution": "The crystal's structure or ground state is in some doubt; see the notes after the results.", "structure": {"cell": {"a": 7.307, "b": 7.053, "c": 14.474, "beta": 101.62}, "sites": [["Ba", "4e", 0.1211, 0.2347, 0.0718], ["Ca", "4e", 0.3114, 0.0193, 0.8395], ["V", "4e", 0.3456, 0.5155, 0.8323], ["P", "4e", 0.038, 0.7235, 0.1994], ["P", "4e", 0.3779, 0.7241, 0.9989], ["O", "4e", 0.0033, 0.6179, 0.6268], ["O", "4e", 0.1359, 0.5482, 0.1744], ["O", "4e", 0.1522, 0.7141, 0.7979], ["O", "4e", 0.1615, 0.1793, 0.2806], ["O", "4e", 0.2387, 0.5599, 0.9753], ["O", "4e", 0.2837, 0.5827, 0.4956], ["O", "4e", 0.4536, 0.5301, 0.7457], ["O", "4e", 0.4785, 0.201, 0.4076], ["O", "4e", 0.4868, 0.7208, 0.915]], "relaxed_in": "r²SCAN+U (U = 1 eV on V)", "starting_structure": "a measured one from the Crystallography Open Database"}, "values": {"mean_charges_e": {"Ba": 1.73, "Ca": 1.65, "V": 2.18, "P": 3.86, "O": -1.48}, "charges_of_unlike_sites_e": {"O1": -1.58, "O2": -1.57, "O3": -1.51, "O4": -1.51, "O5": -1.56, "O6": -1.57, "O7": -0.94, "O8": -1.52, "O9": -1.51}, "mean_basin_volumes_Å3": {"Ba": 24.4, "Ca": 11.7, "V": 7.4, "P": 2.8, "O": 14.9}}, "ground_state": {"method": "r²SCAN+U", "program": "our DFT code", "energy_above_hull_meV_per_atom": 0, "magnetic_order": "ferromagnetic", "kind_of_order_is_decided_in_this_method": false}, "notes_on_the_results": {"notes": ["The remaining notes are on the crystal's structure and ground state.", "The magnetic order is undecided, since the lowest states are too close to rank with confidence."]}, "run_times": {"this_property": ["Our DFT code, r²SCAN+U single point with Bader charges (56 atoms, 60 k-points, spin-polarised): 1.9 min on 16 vCPUs (AMD EPYC)."]}}